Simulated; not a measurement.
{"formula": "SrO2", "space_group": "Immm", "property": "elastic stiffness", "method": {"name": "r²SCAN, from the stresses under strains of about 1% with the atoms relaxed, at 0 K", "program": "dft", "known_error": "In our tests of r²SCAN on semiconductors and insulators without moments, the bulk modulus was typically 6% from the measured one (167 crystals), and the shear modulus 4%, mostly too high (57)."}, "notes": ["The constants are the independent ones, in Voigt's notation, with x along a and y in the plane of a and b.", "The remaining notes are on the crystal's structure and ground state.", "The gap in r²SCAN is typically 20 to 30% too narrow, by our tests."], "caution": "The crystal's structure or ground state is in some doubt; see the notes after the results.", "values": {"bulk_modulus_GPa": null, "shear_modulus_GPa": null, "young_modulus_GPa": null, "poisson_ratio": null, "elastically_stable": false, "elastic_constants_GPa": {"C11": 138, "C12": 74.8, "C13": 50.7, "C22": 113, "C23": 27.7, "C33": 216, "C44": 34.9, "C55": 52.7, "C66": -11.1}, "density_g_per_cm3": 4.35}, "measured": ["Measured on SrO2 (I4/mmm): density 4.78 g/cm³.", "Measured on SrO2 (tetragonal, I4/mmm): density 4.78 g/cm³ (298 K)."], "structure": {"cell": {"a": 4.235, "b": 4.402, "c": 4.895}, "sites": [["Sr", "2a", 0, 0, 0], ["O", "4h", 0, 0.17, 0.5]], "relaxed_in": "r²SCAN", "starting_structure": "a calculated one from the Alexandria database"}, "ground_state": {"method": "r²SCAN", "program": "dft", "energy_above_hull_meV_per_atom": 23, "magnetic_order": "none"}, "notes_on_the_results": {"notes": ["The crystal is mechanically unstable, and has no moduli: the strain ε₆ lowers its energy.", "The remaining notes are on the crystal's structure and ground state.", "The crystal lies 23 meV per atom above another structure of this formula, one from OQMD in space group C2/c.", "Another structure of this formula, a measured one (COD 1010114) in space group I4/mmm, lies 13 meV per atom below the crystal."]}, "run_times": {"this_property": ["r²SCAN relaxation in a fixed cell for the elastic constants, 7 runs (3 atoms, 432 k-points): from 4 s (1 step) to 7 s (4 steps) on 4 vCPUs (AMD EPYC), summing to 44 s."]}}